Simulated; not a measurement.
{"material": "P6/mmm YSi₂(11-20) on Pm-3n W(111)", "family": "joints between two conductors", "design": {"substrate": "W Pm-3n", "film": "YSi2 P6/mmm", "fit": 1}, "method": "One abrupt interface between two stoichiometric slabs in vacuum, at 0 K, with the film strained to the substrate. Indices are on the axes of each space group's standard setting. Each crystal was relaxed beforehand in r²SCAN+rVV10 in VASP. The learned potential PET-MAD ranked its faces and endings, and with D3 chose the arrangement, and but for magnetic metals and some other magnets set the film's thinning and inner displacements and each slab's far face, which DFT holds as they are. r²SCAN+rVV10 in our DFT code (PAW, 480 eV, dipole correction) relaxed up to 6 Å on each side of the interface, and the same atoms of each slab alone, for up to three pairs of endings. The values are those of the pair with the highest work of separation less the cost of its two cuts, which is the potential's less what the bare slabs gain in DFT.", "check_against_measurements": {"summary": "The works were compared with published values for 30 pairs. The 6 pairs of solid elements, whose values rest on estimated surface energies, were 0.27 J/m² off (root mean square), but the 24 of a metal on a carbide, nitride or boride, mostly measured as liquid drops and then raised by 28% (the median by which the solid metals' calculated surface energies exceed their liquids' measured surface tensions), were 1.3 J/m² too high on average, and their differences hardly beat predicting none (1.15 against 1.26 J/m²). The work functions of 41 faces, nearly all of elements, were 0.31 eV off, and 0.11 eV too low on average. Works between other compounds, and the distance, are unchecked. About a fifth of the library was added after this comparison: most of its magnets, ordered alloys and semimetals, every crystal of over 24 atoms, and those with Pr, Nd or a noble gas.", "properties": {"work of separation": {"bar": "missed, with an error in a change of 1.18 J/m², against a bar of 0.45 and 1.44 for predicting no change", "least_change_taken_as_resolved": "1.45 J/m²"}, "contact potential": {"bar": "missed, with an error in a change of 0.41 eV, against a bar of 0.30 and 0.82 for predicting no change", "least_change_taken_as_resolved": "0.45 eV"}}}, "warnings": ["Nothing tests how far the two crystals would react in time, or whether this interface could be grown. Other faces, endings or oxygen contents can give very different values."], "caution": "Some of these results are doubtful; see the notes after them.", "substrate": {"formula": "W", "space_group": "Pm-3n", "lattice_lengths_A": [5.037, 5.037, 5.037], "face": "(111)", "cells_in_the_ending": 1, "outer_planes_before_relaxing": "W₃, W at 0.7 Å, W₃ at 1.5 Å, W at 2.2 Å", "bare_work_function_eV": 4.48}, "film": {"formula": "YSi2", "space_group": "P6/mmm", "lattice_lengths_A": [4.067, 4.067, 3.975], "face": "(11-20)", "cells_in_the_ending": 1, "outer_planes_before_relaxing": "YSi₂, YSi₂ at 2.0 Å", "on_the_relaxed_bare_face": "each element's outermost atom lies at a depth of 0.0 Å for Si and 0.3 Å for Y", "note": "The lattice lengths are the unstrained crystal's, and the bare levels the strained film's.", "bare_work_function_eV": 3.84}, "fit": "3 cells of YSi₂(11-20) on 2 of W(111), with [1-100] along [10-1], in 87.9 Å² and 118 atoms; the film is strained by +3.5% and +1.1% in the plane and −2.0% along its normal", "values": {"work_of_separation_J_per_m2": 4.24, "shortest_distance_across_A": 2.43, "contact_potential_eV": -0.64}, "standard_errors": {}, "definitions": {"work_of_separation_J_per_m2": "The energy to part the interface into two relaxed slabs, with the film still strained.", "shortest_distance_across_A": "The shortest distance between an atom of the substrate and one of the film.", "contact_potential_eV": "The film's work function less the substrate's, on the bare faces that join."}, "search": ["the learned potential PET-MAD, with D3's dispersion, relaxed 32 placings of 2 pairs of endings, and has a work of separation of 4.49 J/m² for this one", "W ends, before relaxing and in one cell of its face, in W₃, W at 0.7 Å, W₃ at 1.5 Å, W at 2.2 Å", "YSi₂ ends, before relaxing and in one cell of its face, in YSi₂, YSi₂ at 2.0 Å"], "other_endings": ["in the same DFT with W ending in W, W₃ at 0.7 Å, W at 1.5 Å, W₃ at 2.2 Å, which ranks 0.26 J/m² behind: contact potential −0.52 eV and work of separation 3.98 J/m², with a bare work function of 4.36 eV for W and Si–W nearest across (its joined cell's furthest atom, of Si, moved 1.32 Å; less sure, for a rearranged joined cell)"], "bonding": "shortest distance across 2.43 Å (Si–W, the film's atom first); contacts within 1.17 times their covalent radii and 0.7 Å of both atoms' shortest: Si–W 29.6 per nm² at 2.43–3.00 Å, Y–W 6.8 per nm² at 2.93–3.28 Å", "structure": {"cell_A": [[7.123, 0.0, 0.0], [0.0, 12.338, 0.0], [0.0, 0.0, 35.84]], "symbols": "W W W W W W W W W W W W W W W W W W W W W W W W W W W W W W W W W W W W W W W W W W W W W W W W W W W W W W W W W W W W W W W W Y Si Si Y Si Si Y Si Si Y Si Si Y Si Si Y Si Si Y Si Si Y Si Si Y Si Si Y Si Si Y Si Si Y Si Si Y Si Si Y Si Si Y Si Si Y Si Si Y Si Si Y Si Si", "substrate_atoms": 64, "positions_from_the_learned_potential_A": [[0.0, 4.12, 6.76], [2.88, 4.62, 7.34], [1.69, 0.17, 7.34], [6.13, 1.37, 7.35], [3.57, 2.06, 7.93], [0.92, 5.61, 8.63], [5.38, 4.15, 8.63], [0.84, 2.57, 8.63], [0.0, 0.0, 9.45], [2.7, 0.52, 10.13], [5.32, 2.08, 10.13], [2.66, 3.57, 10.13], [0.0, 4.11, 10.86], [0.89, 1.54, 11.57], [5.35, 0.0, 11.57], [4.45, 4.63, 11.57], [3.56, 2.06, 12.31], [6.24, 2.58, 13.04], [1.78, 4.12, 13.06], [6.23, 5.64, 13.03], [7.12, 0.01, 13.75], [4.44, 3.6, 14.47], [1.81, 2.05, 14.51], [4.45, 0.55, 14.46], [0.07, 4.11, 15.23], [2.68, 4.71, 15.97], [1.72, 12.27, 15.91], [6.26, 1.57, 15.93], [3.54, 2.05, 16.73], [0.79, 5.71, 17.44], [5.42, 3.97, 17.25], [1.02, 2.47, 17.49], [3.56, 10.28, 6.76], [6.44, 10.79, 7.34], [5.26, 6.34, 7.34], [2.57, 7.54, 7.35], [0.0, 8.22, 7.93], [4.48, 11.78, 8.63], [1.81, 10.32, 8.63], [4.4, 8.74, 8.63], [3.57, 6.17, 9.45], [6.26, 6.69, 10.13], [1.76, 8.24, 10.13], [6.23, 9.74, 10.13], [3.56, 10.28, 10.86], [4.45, 7.71, 11.57], [1.78, 6.17, 11.57], [0.89, 10.8, 11.57], [0.0, 8.22, 12.31], [2.68, 8.73, 13.05], [5.34, 10.29, 13.03], [2.67, 11.82, 13.04], [3.56, 6.18, 13.76], [0.88, 9.74, 14.48], [5.35, 8.21, 14.44], [0.88, 6.69, 14.48], [3.51, 10.3, 15.19], [6.23, 10.81, 15.88], [5.35, 6.13, 15.9], [2.65, 7.66, 15.99], [7.07, 8.24, 16.71], [4.36, 11.89, 17.21], [1.77, 10.19, 17.54], [4.52, 8.85, 17.1], [1.74, 2.02, 28.78], [6.55, 4.08, 29.07], [4.06, 4.07, 29.08], [5.31, 2.02, 27.07], [2.96, 4.08, 27.01], [0.54, 4.08, 27.01], [1.74, 2.02, 25.01], [6.47, 4.07, 25.02], [4.14, 4.08, 25.02], [5.26, 1.97, 23.05], [2.93, 4.06, 23.0], [0.57, 4.08, 23.03], [1.67, 2.02, 21.03], [6.18, 4.08, 21.22], [3.82, 4.09, 20.78], [5.29, 1.86, 19.31], [2.99, 4.03, 18.41], [0.11, 4.08, 19.18], [1.74, 6.13, 28.78], [6.55, 8.19, 29.07], [4.06, 8.18, 29.08], [5.31, 6.13, 27.07], [2.96, 8.19, 27.01], [0.54, 8.19, 27.01], [1.74, 6.13, 25.01], [6.47, 8.19, 25.02], [4.14, 8.19, 25.02], [5.25, 6.15, 23.06], [2.91, 8.19, 23.05], [0.59, 8.2, 23.06], [1.71, 6.1, 21.02], [6.6, 8.12, 21.05], [4.18, 8.26, 21.12], [5.17, 6.33, 19.1], [3.08, 8.47, 19.05], [0.78, 7.96, 18.96], [1.74, 10.25, 28.78], [6.55, 12.3, 29.07], [4.06, 12.3, 29.08], [5.31, 10.24, 27.07], [2.96, 12.3, 27.01], [0.54, 12.31, 27.01], [1.74, 10.25, 25.01], [6.47, 12.3, 25.02], [4.14, 12.31, 25.02], [5.34, 10.27, 23.07], [2.96, 12.31, 23.03], [0.62, 12.33, 23.09], [1.81, 10.3, 21.08], [6.56, 12.29, 21.11], [4.07, 12.23, 20.96], [5.74, 10.21, 19.33], [2.35, 0.37, 18.5], [7.05, 12.31, 17.82]], "relaxed_positions_A": [[0.0, 4.12, 6.76], [2.88, 4.62, 7.34], [1.69, 0.17, 7.34], [6.13, 1.37, 7.35], [3.57, 2.06, 7.93], [0.92, 5.61, 8.63], [5.38, 4.15, 8.63], [0.84, 2.57, 8.63], [0.0, 0.0, 9.45], [2.7, 0.52, 10.13], [5.32, 2.08, 10.13], [2.66, 3.57, 10.13], [0.0, 4.11, 10.86], [0.89, 1.54, 11.57], [5.35, 0.0, 11.57], [4.45, 4.63, 11.57], [3.57, 2.06, 12.3], [6.25, 2.58, 13.04], [1.79, 4.13, 13.05], [6.23, 5.66, 13.03], [7.12, 0.0, 13.75], [4.46, 3.62, 14.47], [1.8, 2.07, 14.47], [4.45, 0.56, 14.48], [0.05, 4.12, 15.24], [2.67, 4.75, 15.94], [1.75, 12.29, 15.91], [6.27, 1.58, 15.92], [3.57, 2.13, 16.65], [0.79, 5.72, 17.49], [5.41, 3.95, 17.28], [1.01, 2.57, 17.45], [3.56, 10.28, 6.76], [6.44, 10.79, 7.34], [5.26, 6.34, 7.34], [2.57, 7.54, 7.35], [0.0, 8.22, 7.93], [4.48, 11.78, 8.63], [1.81, 10.32, 8.63], [4.4, 8.74, 8.63], [3.57, 6.17, 9.45], [6.26, 6.69, 10.13], [1.76, 8.24, 10.13], [6.23, 9.74, 10.13], [3.56, 10.28, 10.86], [4.45, 7.71, 11.57], [1.78, 6.17, 11.57], [0.89, 10.8, 11.57], [0.0, 8.23, 12.31], [2.69, 8.74, 13.04], [5.34, 10.29, 13.04], [2.67, 11.83, 13.04], [3.57, 6.2, 13.76], [0.91, 9.75, 14.49], [5.37, 8.23, 14.47], [0.87, 6.69, 14.5], [3.54, 10.31, 15.22], [6.27, 10.8, 15.92], [5.34, 6.14, 15.95], [2.68, 7.67, 15.98], [7.1, 8.21, 16.73], [4.35, 11.91, 17.26], [1.77, 10.21, 17.59], [4.55, 8.85, 17.17], [1.75, 1.9, 28.88], [6.56, 3.95, 29.17], [4.07, 3.95, 29.17], [5.31, 1.89, 27.17], [2.96, 3.95, 27.1], [0.55, 3.96, 27.1], [1.75, 1.9, 25.11], [6.48, 3.95, 25.12], [4.15, 3.96, 25.11], [5.32, 1.9, 23.24], [2.96, 3.95, 23.06], [0.59, 3.98, 23.09], [1.58, 1.93, 21.16], [6.16, 3.97, 21.28], [3.77, 3.91, 20.78], [5.27, 1.72, 19.41], [2.98, 4.14, 18.4], [0.07, 4.02, 19.22], [1.75, 6.01, 28.88], [6.56, 8.07, 29.17], [4.07, 8.06, 29.17], [5.31, 6.01, 27.17], [2.96, 8.06, 27.1], [0.55, 8.07, 27.1], [1.75, 6.01, 25.11], [6.48, 8.06, 25.12], [4.15, 8.07, 25.11], [5.27, 6.02, 23.18], [2.93, 8.04, 23.14], [0.6, 8.0, 23.16], [1.71, 5.99, 21.09], [6.61, 8.04, 21.12], [4.21, 8.16, 21.2], [5.21, 6.27, 19.23], [3.16, 8.5, 19.13], [0.84, 7.96, 19.02], [1.75, 10.12, 28.88], [6.56, 12.18, 29.17], [4.07, 12.17, 29.17], [5.31, 10.12, 27.17], [2.96, 12.18, 27.1], [0.55, 12.18, 27.1], [1.75, 10.12, 25.11], [6.48, 12.17, 25.12], [4.15, 12.18, 25.11], [5.38, 10.11, 23.24], [3.14, 12.21, 22.9], [0.73, 12.21, 23.19], [1.76, 10.05, 21.38], [6.48, 12.18, 21.34], [3.36, 11.32, 19.53], [5.98, 10.18, 19.35], [2.36, 0.69, 18.4], [7.09, 12.34, 17.83]], "largest_force_eV_per_A": 0.044}, "notes_on_the_results": {"warnings": ["The joined cell has rearranged, moving an atom of Si in YSi₂ by 2.0 Å, and another search could end elsewhere.", "The crystals have begun to react or mix, and the values include that. These atoms have lost at least half of their shortest bonds to their own crystal, and are bonded to the other: 1 Si of YSi₂ (from Si to W)."]}, "run_times": ["structure search with the learned potential PET-MAD and D3 (118 atoms): 255 s on 16 vCPUs (AMD EPYC).", "r²SCAN+rVV10 relaxation of a slab in our DFT code, 5 runs (54 to 118 atoms): 28 to 353 s each on 16 vCPUs (AMD EPYC).", "r²SCAN+rVV10 single point of a slab in our DFT code, 2 runs (118 atoms): 122 to 164 s each on 60 vCPUs (AMD EPYC).", "r²SCAN+rVV10 single point of a slab in our DFT code, 3 runs (54 to 64 atoms): 63 to 356 s each on 16 vCPUs (AMD EPYC, Intel Xeon)."]}